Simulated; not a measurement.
{"formula": "Sc4Ru2PdGa", "space_group": "R-3m", "property": "relaxed structure and formation energy", "method": {"name": "r²SCAN", "program": "dft", "known_error": "On alloys and other crystals with few anions or none in our tests, it missed measured formation enthalpies by 0.05 eV per atom and volumes by 1.5% on average. Its competing phases and elements may have used any of our builds. Put on one zero, their energies agreed within 0.13 meV per atom in nine of ten, but about one magnetic run in fifty ended in another state."}, "notes": ["A learned potential took the relaxation's first steps, and DFT finished it. No distortion of lower symmetry was looked for, except any that an order of spins or orbitals brings, so the crystal may be unstable against one.", "The hull is built from a list of measured and predicted phases of these elements, in the same method. Most of those were relaxed by a learned potential and then loosely by DFT, which in a few left the potential's cell as it was.", "In our tests the cohesive energies of 22 transition metals missed by 0.4 eV per atom on average, and a compound carries its elements' errors in proportion.", "The states at the Fermi level are averaged over about 0.1 eV.", "A label such as Sc1 counts that element's sites, in the structure's order.", "The formation energy is relative to hcp Sc (ferromagnetic in r²SCAN, unlike the real metal; the moments lower that metal by about 40 meV per Sc atom), hcp Ru, fcc Pd (ferromagnetic in r²SCAN, unlike the real metal; the moments lower that metal by about 10 meV per Pd atom) and α-Ga.", "Our list of phases has no other structure of this formula, so none was compared."], "structure": {"cell": {"a": 4.584, "c": 22.604}, "sites": [["Sc", "6c", 0, 0, 0.1233], ["Sc", "6c", 0, 0, 0.374], ["Ru", "6c", 0, 0, 0.2487], ["Pd", "3a", 0, 0, 0], ["Ga", "3b", 0, 0, 0.5]], "relaxed_in": "r²SCAN", "before_relaxation": {"source": "a calculated one from the Alexandria database", "space_group": "R-3m", "cell": {"a": 4.613, "c": 22.693}, "sites": [["Sc", "6c", 0, 0, 0.1234], ["Sc", "6c", 0, 0, 0.3738], ["Ru", "6c", 0, 0, 0.2486], ["Pd", "3a", 0, 0, 0], ["Ga", "3b", 0, 0, 0.5]]}}, "values": {"formation_energy_eV_per_atom": -0.718, "energy_above_hull_meV_per_atom": 58, "cohesive_energy_eV_per_atom": 5.17, "band_gap_eV": 0.0, "states_at_fermi_level_per_eV_per_atom": 0.35, "unenhanced_sommerfeld_coefficient_mJ_per_K2_per_mol_of_atoms": 0.82, "density_g_per_cm3": 6.76, "volume_Å3_per_atom": 17.14, "magnetic_order": "none", "dimensions_of_bonding": 3, "is_polar": false, "nearest_neighbours_Å": {"Sc–Pd": 2.79, "Sc–Ru": 2.79, "Sc–Ga": 2.82}, "neighbours": {"Sc1": "4 Ru (3 at 2.79 and 1 at 2.83 Å), 1 Pd at 2.79 Å, 3 Ga at 2.82 Å and 6 Sc (3 at 3.24 and 3 at 3.29 Å)", "Sc2": "3 Pd at 2.80 Å, 4 Ru at 2.83 Å, 1 Ga at 2.85 Å and 6 Sc (3 at 3.22 and 3 at 3.24 Å)", "Ru": "8 Sc (3 at 2.79 and 5 at 2.83 Å), 3 Ga at 3.23 Å and 3 Pd at 3.27 Å", "Pd": "8 Sc (2 at 2.79 and 6 at 2.80 Å) and 6 Ru at 3.27 Å", "Ga": "8 Sc (6 at 2.82 and 2 at 2.85 Å) and 6 Ru at 3.23 Å"}, "lowest_mixture_of_other_formulas": [{"formula": "Sc2RuGa", "space_group": "P4/mmm", "share_of_atoms": 0.5, "formation_energy_eV_per_atom": -0.706, "structure_is_by_analogy": true}, {"formula": "Sc2RuPd", "space_group": "P4/mmm", "share_of_atoms": 0.5, "formation_energy_eV_per_atom": -0.845, "structure_is_from": "OQMD"}], "energy_above_that_mixture_meV_per_atom": 58}, "notes_on_the_results": {"notes": ["No lower state came from starting with parallel or opposed spins."]}, "run_times": {"relaxation_and_ground_state": ["The learned potential PET-MAD, first guess at the structure, which DFT may not use (8 atoms): 11 s on 4 vCPUs (AMD EPYC).", "r²SCAN single point, 9 runs: from 8 s (8 atoms, 64 k-points, spin-polarised) to 29 s (16 atoms, 128 k-points, spin-polarised, light settings) on 4 vCPUs, summing to 2.4 min.", "r²SCAN single point, 2 runs (16 atoms, 128 k-points, spin-polarised, light settings): 17 to 20 s each on 16 vCPUs (AMD EPYC).", "r²SCAN relaxation (8 atoms, 256 k-points, 5 steps): 14 s on 4 vCPUs (AMD EPYC).", "r²SCAN single point with band energies (8 atoms, 392 k-points, bands at 154 k-points): 23 s on 4 vCPUs (Intel Xeon).", "Together these used 23 vCPU-minutes."]}}